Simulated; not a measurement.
{"subject": "A step of wet etching: the Ge–O bond of Ge(OH)₃–OSiH₃, attacked in water by HF₂⁻, with no further water molecules", "context": "The cluster is a free molecule that stands for one site of SiGe's oxide, with no lattice to hold it. The etchant is met in buffered and dilute HF. Clusters and etchants are crossed systematically, so this needn't be a workable etch, and one step's rate isn't a film's etch rate.", "cluster_smiles": "[OH][Ge:1]([OH])([OH])[O:2][SiH3]", "etchant_smiles": "[F-:3].F", "numbered_atoms": "1 is the centre, 2 leaves it, and 3 or an atom like it attacks. Protons on N, O, S and halogens are free to move, so the names are of the starting forms.", "total_charge": -1, "method": {"search": "A learned potential (OrbMol-v2), with a correction for the solvent that we fitted to DFT, searched at random for the complexes, intermediates and saddles, with protons passing directly or by way of the other molecules. It kept only paths on which the named etchant breaks the named bond, though a water may bind the centre too, and which leave the cluster's other bonds whole. So an attack by another of the molecules, on another bond or on a capping group may be faster. Most of that search ran on a quicker network that we taught to copy the potential, which then refined the lowest. All structures are closed shells, so no path by way of radicals, or of the solid's own electrons and holes, was searched.", "structures_and_vibrations": "B3LYP-D4 in PySCF, in a C-PCM continuum of water with SMD's radii (but at least 2 Å for metals), then converged the lowest candidates, followed each saddle downhill to both its ends by relaxations in short steps, and gave the vibrations, by differences of its forces. Its basis is def2-SVP on H to F, and def2-TZVP on heavier atoms without the main groups' f functions, with diffuse functions on N, chalcogens and halogens. Every structure, vibration and energy here is from DFT or beyond. ", "energies": "Final energies are single points by PySCF, in the def2-TZVPD basis with density fitting, in SMD's continuum of water at 25 °C, with SMD18's radii for Br and I and at least 2 Å for each metal. Elements past Kr have def2's scalar-relativistic core potentials, and there is no other relativity, no spin–orbit coupling and no counterpoise correction. The second continuum is C-PCM, with 1.2 times the van der Waals radii (1.32 Å for H, and at least 2.4 Å for metals) and no surface tensions. The values in a vacuum are on the same structures. There most ions with two or more negative charges don't bind their last electrons, which only the basis holds in. CCSD(T) is a composite estimate of its basis limit in a vacuum, with ωB97M-V's solvation energy added: Hartree–Fock in quadruple zeta, MP2's correlation extrapolated from triple and quadruple zeta (both by PySCF), and Psi4's DLPNO-CCSD(T) less its local MP2 in triple zeta, with its normal cut-offs, but for a tight one on pairs and looser ones on triples. The bases are jun-cc-pV(n+d)Z for H, B to F and Al to Cl, cc-pwCVnZ for the d block, and aug-cc-pwCVnZ less its highest diffuse shell for the heavier p block, with core potentials from Cu on. The d block's outer cores and the heavier p block's d shells are correlated, and other cores are frozen. On 14 small reactions of ours, the local approximation was 0.014 eV (0.6% of their mean size) from canonical CCSD(T) on average, and at most 0.04 eV (3%), and bound every complex a little too weakly.", "charges_and_bond_orders": "Charges, Wiberg's bond orders (both in intrinsic atomic orbitals) and frontier levels are ωB97M-V's in SMD. Atoms are numbered by their lines in that point's own structure, and angles are in degrees.", "free_energies": "A free energy adds to each method's energy the zero-point and thermal terms of a rigid rotor and harmonic oscillator, with Grimme's free-rotor entropy for soft modes, at 1 mol/L. Each state is the lowest arrangement that was found for it, with no symmetry number or entropy of conformers, so values are for one bond. Changes of conformer and of hydrogen bonds, the moves of protons away from an intermediate's centre or within the reactants' and products' complexes, and a metal's uptake of water are all taken to be fast.", "barriers_and_rates": "The barrier is the largest rise in free energy along the path, from the separate reactants, their complex, or any intermediate that is reached before that rise's top. B3LYP-D4, with estimated thermal terms, judges which minima off the path are so reached. But where such a minimum seemed deep enough to raise the barrier, and its way in lay within about 30 kJ/mol of that top, ωB97M-V at 25 °C settles it for all methods. Every method's barrier is along the path that is lowest by ωB97M-V, which needn't be its own lowest. Rates are Eyring's, with no tunnelling or recrossing. The continuum is that of pure water at 25 °C at every temperature, which is a rough stand-in for a hot or concentrated bath, and its own entropy is counted in the energy. Bringing molecules together costs a gas's entropy here, so a barrier from the separate reactants probably grows too fast with temperature, by roughly 15 kJ/mol in 100 K, and these rates give no reliable activation energy."}, "known_errors": "These calculations missed their check against measurements, in every method. On 31 measured rates of molecules in water, ωB97M-V's barriers are 13 kJ/mol (17%) off on average, which is over a hundredfold in rate. It orders 49 of 53 clearly different pairs of molecules' rates rightly, but its differences are about as far off as the measured ones are large. Against 19 etch rates of Si, Ge and their compounds, each taken as one site's barrier, it's 27 kJ/mol (30%) off, and orders only 16 of 21 clear pairs rightly, so it doesn't predict selectivities. Its 22 activation energies are 30 kJ/mol (51%) too low on average. No molecule tested an oxidation, fluoride's attack on Si, or any bond of Si or Ge but Si–O, and nothing tested HfO₂, ZrO₂, a low-k film or any III–V compound but AlN. The continuum alone hydrates a small ion too weakly, so with few waters the separate reactants lie too high, by tens of kJ/mol where there are none, and the levels above them are too low. The barrier can still be much higher, with so little water to carry a proton or hydrate the group that leaves. In our own tests, three new searches in place of the one, with an earlier and less thorough way of following them up, moved 102 barriers by 4 kJ/mol (6%) on average, 13 of them by over 10, and by at most 26. Converging and vibrating the structures again in a triple-zeta basis on every atom moved 21 smaller cases' barriers by 1.2 kJ/mol (1.4%) on average, and by at most 4. The forces leave out the grid's response. Adding it, on a finer grid, moved 34 structures' free energies by 0.3 kJ/mol on average (0.4% of a typical barrier), and by at most 3.", "separate_reactants": {"about": "The zero of every level is the cluster alone at 1 mol/L, and the etchant together with its waters at 1 mol/L, each in the continuum.", "cluster": {"centre": "Ge2", "centre's_charge": 1.8, "centre's_neighbours": [{"atoms": "Ge2–O5", "group": "O(Si), which leaves", "length_ang": 1.762, "bond_order": 0.74, "charge": -0.98, "hydrogen_bonds_accepted": 0}, {"atoms": "Ge2–O1", "group": "OH", "length_ang": 1.772, "bond_order": 0.78, "charge": -0.86, "hydrogen_bonds_accepted": 0, "angle_from_the_leaving_atom": 102}, {"atoms": "Ge2–O3", "group": "OH", "length_ang": 1.771, "bond_order": 0.78, "charge": -0.87, "hydrogen_bonds_accepted": 0, "angle_from_the_leaving_atom": 113}, {"atoms": "Ge2–O4", "group": "OH", "length_ang": 1.771, "bond_order": 0.78, "charge": -0.87, "hydrogen_bonds_accepted": 0, "angle_from_the_leaving_atom": 112}], "highest_filled_eV": -11.138, "lowest_empty_eV": 0.47, "imaginary_modes_counted_as_real_per_cm": ["2i"]}, "etchant_with_its_waters": {"molecules": "HF₂⁻", "highest_filled_eV": -11.583}}, "mechanism": "associative: the centre takes a new group, and the bond breaks afterwards", "lowest_path_found": [{"point": "the reactants' complex", "molecules": "GeSiH₆O₄ + HF₂⁻", "free_energy_at_25_C_kJ_per_mol": {"ωB97M-V": -3.4, "PBE0-D3(BJ)": -4.9, "r²SCAN-D4": -10.9, "LC-ωPBE-D3(BJ)": 1.9, "CCSD(T)": -3.3, "ωB97M-V in C-PCM": -4.8}, "energy_without_thermal_terms_by_ωB97M-V_kJ_per_mol": -48.6, "centre": "Ge2", "centre's_charge": 1.79, "centre's_neighbours": [{"atoms": "Ge2–O5", "group": "O(Si), which leaves", "length_ang": 1.774, "bond_order": 0.71, "charge": -0.99, "hydrogen_bonds_accepted": 0}, {"atoms": "Ge2–O1", "group": "OH", "length_ang": 1.766, "bond_order": 0.8, "charge": -0.89, "hydrogen_bonds_accepted": 0, "angle_from_the_leaving_atom": 110}, {"atoms": "Ge2–O3", "group": "OH", "length_ang": 1.769, "bond_order": 0.79, "charge": -0.9, "hydrogen_bonds_accepted": 0, "angle_from_the_leaving_atom": 110}, {"atoms": "Ge2–O4", "group": "OH", "length_ang": 1.771, "bond_order": 0.78, "charge": -0.87, "hydrogen_bonds_accepted": 0, "angle_from_the_leaving_atom": 103}]}, {"point": "saddle 1", "what": "Between the two ends of its descents, Ge2–F7 forms.", "unstable_mode_per_cm": "103i", "that_mode_mostly_changes": ["Ge2–F7"], "free_energy_at_25_C_kJ_per_mol": {"ωB97M-V": 1.7, "PBE0-D3(BJ)": 8.0, "r²SCAN-D4": -4.5, "LC-ωPBE-D3(BJ)": 12.6, "CCSD(T)": 7.3, "ωB97M-V in C-PCM": -3.1}, "energy_without_thermal_terms_by_ωB97M-V_kJ_per_mol": -48.2, "centre": "Ge2", "centre's_charge": 1.76, "centre's_neighbours": [{"atoms": "Ge2–O5", "group": "O(Si), which leaves", "length_ang": 1.786, "bond_order": 0.69, "charge": -0.99, "hydrogen_bonds_accepted": 0}, {"atoms": "Ge2–O1", "group": "OH", "length_ang": 1.782, "bond_order": 0.76, "charge": -0.88, "hydrogen_bonds_accepted": 0, "angle_from_the_leaving_atom": 100}, {"atoms": "Ge2–O3", "group": "OH", "length_ang": 1.78, "bond_order": 0.76, "charge": -0.88, "hydrogen_bonds_accepted": 0, "angle_from_the_leaving_atom": 100}, {"atoms": "Ge2–O4", "group": "OH", "length_ang": 1.781, "bond_order": 0.76, "charge": -0.88, "hydrogen_bonds_accepted": 0, "angle_from_the_leaving_atom": 100}, {"atoms": "Ge2–F7", "group": "F", "length_ang": 2.42, "bond_order": 0.15, "charge": -0.64, "hydrogen_bonds_accepted": 1, "angle_from_the_leaving_atom": 175}]}, {"point": "intermediate 1", "what": "an adduct", "molecules": "GeSiH₆O₄F⁻ + HF", "free_energy_at_25_C_kJ_per_mol": {"ωB97M-V": -8.3, "PBE0-D3(BJ)": 0.3, "r²SCAN-D4": -14.0, "LC-ωPBE-D3(BJ)": 2.9, "CCSD(T)": 2.2, "ωB97M-V in C-PCM": -12.0}, "energy_without_thermal_terms_by_ωB97M-V_kJ_per_mol": -63.9, "centre": "Ge2", "centre's_charge": 1.76, "centre's_neighbours": [{"atoms": "Ge2–O5", "group": "O(Si), which leaves", "length_ang": 1.798, "bond_order": 0.68, "charge": -0.99, "hydrogen_bonds_accepted": 0}, {"atoms": "Ge2–O1", "group": "OH", "length_ang": 1.803, "bond_order": 0.73, "charge": -0.89, "hydrogen_bonds_accepted": 0, "angle_from_the_leaving_atom": 120}, {"atoms": "Ge2–O3", "group": "OH", "length_ang": 1.804, "bond_order": 0.72, "charge": -0.89, "hydrogen_bonds_accepted": 0, "angle_from_the_leaving_atom": 119}, {"atoms": "Ge2–O4", "group": "OH", "length_ang": 1.889, "bond_order": 0.55, "charge": -0.82, "hydrogen_bonds_accepted": 1, "angle_from_the_leaving_atom": 89}, {"atoms": "Ge2–F7", "group": "F", "length_ang": 1.891, "bond_order": 0.45, "charge": -0.65, "hydrogen_bonds_accepted": 0, "angle_from_the_leaving_atom": 90}]}, {"point": "saddle 2", "what": "Between the two ends of its descents, Ge2–O5 breaks and H15 moves from F8 to O5.", "unstable_mode_per_cm": "53i", "that_mode_mostly_changes": ["Ge2–O5"], "free_energy_at_25_C_kJ_per_mol": {"ωB97M-V": 21.7, "PBE0-D3(BJ)": 26.0, "r²SCAN-D4": 13.4, "LC-ωPBE-D3(BJ)": 31.7, "CCSD(T)": 28.3, "ωB97M-V in C-PCM": 18.0}, "energy_without_thermal_terms_by_ωB97M-V_kJ_per_mol": -32.3, "centre": "Ge2", "centre's_charge": 1.8, "centre's_neighbours": [{"atoms": "Ge2–O5", "group": "OH(Si), which leaves", "length_ang": 2.483, "bond_order": 0.16, "charge": -0.92, "hydrogen_bonds_accepted": 0}, {"atoms": "Ge2–O1", "group": "OH", "length_ang": 1.758, "bond_order": 0.83, "charge": -0.9, "hydrogen_bonds_accepted": 0, "angle_from_the_leaving_atom": 84}, {"atoms": "Ge2–O3", "group": "OH", "length_ang": 1.775, "bond_order": 0.78, "charge": -0.87, "hydrogen_bonds_accepted": 0, "angle_from_the_leaving_atom": 79}, {"atoms": "Ge2–O4", "group": "OH", "length_ang": 1.779, "bond_order": 0.75, "charge": -0.86, "hydrogen_bonds_accepted": 0, "angle_from_the_leaving_atom": 84}, {"atoms": "Ge2–F7", "group": "F", "length_ang": 1.789, "bond_order": 0.57, "charge": -0.61, "hydrogen_bonds_accepted": 0, "angle_from_the_leaving_atom": 174}], "other_changing_bonds": [{"atoms": "O5–H15", "length_ang": 1.049, "bond_order": 0.61}, {"atoms": "F8–H15", "length_ang": 1.379, "bond_order": 0.22}]}, {"point": "the products' complex", "molecules": "GeH₃O₃F₂⁻ + SiH₄O", "free_energy_at_25_C_kJ_per_mol": {"ωB97M-V": -29.8, "PBE0-D3(BJ)": -17.8, "r²SCAN-D4": -34.3, "LC-ωPBE-D3(BJ)": -15.6, "CCSD(T)": -19.1, "ωB97M-V in C-PCM": -30.2}, "energy_without_thermal_terms_by_ωB97M-V_kJ_per_mol": -85.8, "centre": "Ge2", "centre's_charge": 1.8, "centre's_neighbours": [{"atoms": "Ge2–O5", "group": "OH(Si), which leaves", "length_ang": 3.832, "bond_order": 0, "charge": -0.94, "hydrogen_bonds_accepted": 0}, {"atoms": "Ge2–O1", "group": "OH", "length_ang": 1.799, "bond_order": 0.73, "charge": -0.89, "hydrogen_bonds_accepted": 0}, {"atoms": "Ge2–O3", "group": "OH", "length_ang": 1.799, "bond_order": 0.72, "charge": -0.89, "hydrogen_bonds_accepted": 0}, {"atoms": "Ge2–O4", "group": "OH", "length_ang": 1.812, "bond_order": 0.68, "charge": -0.85, "hydrogen_bonds_accepted": 1}, {"atoms": "Ge2–F7", "group": "F", "length_ang": 1.86, "bond_order": 0.48, "charge": -0.66, "hydrogen_bonds_accepted": 0}, {"atoms": "Ge2–F8", "group": "F", "length_ang": 1.849, "bond_order": 0.48, "charge": -0.64, "hydrogen_bonds_accepted": 0}], "imaginary_modes_counted_as_real_per_cm": ["8i"]}], "barrier": {"at_25_C_kJ_per_mol": {"ωB97M-V": 29.9, "PBE0-D3(BJ)": 30.9, "r²SCAN-D4": 27.5, "LC-ωPBE-D3(BJ)": 31.7, "CCSD(T)": 31.6, "ωB97M-V in C-PCM": 30.0}, "range_over_the_methods_kJ_per_mol": 4.2, "that_range_as_percent_of_ωB97M-V's_barrier": 14, "by_ωB97M-V_it_runs": "from intermediate 1 to saddle 2", "its_parts_by_ωB97M-V_kJ_per_mol": {"energy_in_a_vacuum": 32.3, "the_continuum": -0.7, "zero_point_energy": -2.0, "thermal_enthalpy": -1.5, "minus_T_times_entropy": 1.7}, "the_same_rise_by_the_structures'_B3LYP-D4_kJ_per_mol": 25.3}, "rates": [{"celsius": 25, "barrier_by_ωB97M-V_kJ_per_mol": 29.9, "log10_of_the_rate_per_second_with_1_mol_per_L_of_etchant": {"ωB97M-V": 7.6, "PBE0-D3(BJ)": 7.4, "r²SCAN-D4": 8.0, "LC-ωPBE-D3(BJ)": 7.2, "CCSD(T)": 7.3, "ωB97M-V in C-PCM": 7.5}, "log10_of_the_dilute_rate_constant_from_the_separate_reactants_by_ωB97M-V_L_per_mol_s": 9.0}, {"celsius": 80, "barrier_by_ωB97M-V_kJ_per_mol": 30.2, "log10_of_the_rate_per_second_with_1_mol_per_L_of_etchant": {"ωB97M-V": 8.4, "PBE0-D3(BJ)": 7.8, "r²SCAN-D4": 8.8, "LC-ωPBE-D3(BJ)": 6.9, "CCSD(T)": 7.4, "ωB97M-V in C-PCM": 8.4}}], "net_reaction": {"about": "That bond's reaction with the neutral reagent, between separate molecules in the continuum with no explicit water, each at 1 mol/L but for water, which is pure. Against eight measured equilibria, ωB97M-V's net reactions are 28 kJ/mol (109%) too favourable for the four in which HF replaces a borate's OH, and 6 (47%) off on average for the rest. Against the NBS tables (Wagman et al., J. Phys. Chem. Ref. Data 11, Suppl. 2, 1982), ωB97M-V in SMD hydrates a lone HF 14 kJ/mol (43%) too weakly, and a water 4 kJ/mol (16%) too strongly, which by itself makes the side with HF too high.", "smiles": "F + [OH][Ge]([OH])([OH])[O][SiH3] >> O[SiH3] + [OH][Ge]([OH])([OH])[F]", "free_energy_at_25_C_kJ_per_mol": {"ωB97M-V": -21.6, "PBE0-D3(BJ)": -20.3, "r²SCAN-D4": -24.2, "LC-ωPBE-D3(BJ)": -19.8, "CCSD(T)": -17.1, "ωB97M-V in C-PCM": -17.2}, "energy_without_thermal_terms_by_ωB97M-V_kJ_per_mol": -16.5}, "starts_in_the_search": 11095, "series": ["Ge–OSiH₃, with OH or F on the centre, in which what changes is the number of F groups on the centre", "Ge(OH)₃–OSiH₃ with each etchant"], "structures_ang": {"the separate cluster": ["O 1.865 -1.162 -1.121", "Ge 0.266 -0.451 -0.840", "O -0.191 0.815 -1.991", "O -1.086 -1.580 -1.021", "O 0.420 0.152 0.808", "Si -0.483 0.978 1.921", "H 1.944 -1.561 -2.004", "H 0.478 1.516 -2.065", "H -0.996 -2.368 -0.460", "H -0.630 2.396 1.510", "H 0.240 0.899 3.210", "H -1.827 0.366 2.054"], "the reactants' complex": ["O 0.610 0.339 -2.011", "Ge 0.849 -0.535 -0.495", "O 1.253 0.501 0.882", "O 2.097 -1.772 -0.714", "O -0.597 -1.493 -0.124", "Si -1.633 -1.618 1.157", "F 0.068 2.856 0.665", "F -0.505 2.697 -1.541", "H 0.171 1.220 -1.877", "H 0.811 1.391 0.837", "H 2.964 -1.393 -0.935", "H -0.911 -2.056 2.377", "H -2.291 -0.316 1.427", "H -2.654 -2.627 0.791", "H -0.233 2.806 -0.438"], "saddle 1": ["O 2.008 -0.408 0.445", "Ge 0.443 -0.075 -0.339", "O -0.772 0.801 0.623", "O 0.460 0.224 -2.095", "O -0.263 -1.716 -0.323", "Si -1.548 -2.438 0.400", "F 1.558 2.067 -0.483", "F 0.217 3.447 0.774", "H 2.522 0.418 0.448", "H -0.563 1.745 0.768", "H 0.878 1.089 -2.248", "H -2.830 -1.844 -0.060", "H -1.474 -2.315 1.879", "H -1.518 -3.873 0.029", "H 0.881 2.877 0.184"], "intermediate 1": ["O 0.383 -1.055 2.141", "Ge 0.117 -0.697 0.394", "O 0.029 -2.021 -0.828", "O 1.977 -0.506 0.127", "O -0.096 1.005 -0.145", "Si -1.459 1.919 -0.291", "F -1.750 -0.837 0.663", "F 2.819 0.368 -1.959", "H -0.472 -1.217 2.570", "H -0.886 -2.338 -0.894", "H 2.454 -0.010 -1.083", "H -2.416 1.348 -1.270", "H -2.148 2.110 1.010", "H -1.015 3.246 -0.787", "H 2.460 -1.315 0.353"], "saddle 2": ["O 0.814 -2.189 -0.016", "Ge 0.304 -1.042 -1.247", "O 1.397 0.200 -1.889", "O -1.420 -0.617 -1.360", "O 0.337 0.600 0.616", "Si -0.817 1.746 0.910", "F 0.432 -2.130 -2.661", "F 1.182 -0.997 2.219", "H 0.973 -1.783 0.893", "H 1.512 0.887 -1.212", "H -1.937 -0.989 -0.627", "H -2.112 1.134 1.304", "H -0.369 2.644 2.005", "H -0.999 2.532 -0.332", "H 0.706 0.003 1.396"], "the products' complex": ["O 1.739 2.277 -1.231", "Ge 1.306 0.625 -0.666", "O 2.069 -0.074 0.806", "O 0.059 -0.332 -1.567", "O -1.871 -1.428 -0.052", "Si -2.208 -0.805 1.438", "F 2.648 -0.067 -1.751", "F -0.067 1.280 0.386", "H 1.150 2.926 -0.815", "H 2.886 -0.535 0.559", "H 0.481 -0.919 -2.215", "H -2.771 0.567 1.368", "H -3.236 -1.705 2.017", "H -1.023 -0.800 2.332", "H -1.160 -1.013 -0.607"]}, "run_times": ["search by a learned potential (OrbMol-v2) plus a model of solvation, 2 runs (12 to 15 atoms): 72 to 786 s each on 16 vCPUs (AMD EPYC).", "convergence of saddles, with the descents to their ends, by B3LYP-D4 in C-PCM water, in PySCF, 2 runs (15 atoms): 359 to 361 s each on 8 vCPUs (Intel Xeon).", "relaxation of the lowest candidates by B3LYP-D4 in C-PCM water, in PySCF, 3 runs (15 atoms): 242 to 273 s each on 8 vCPUs (AMD EPYC).", "vibrations by B3LYP-D4 in C-PCM water, in PySCF, 5 runs (15 atoms): 156 to 192 s each on 16 vCPUs (AMD EPYC).", "relaxation of the lowest candidates by B3LYP-D4 in C-PCM water, in PySCF, 6 runs (2 to 12 atoms): 12 to 307 s each on 4 vCPUs (AMD EPYC, Intel Xeon).", "vibrations by B3LYP-D4 in C-PCM water, in PySCF, 5 runs (2 to 12 atoms): 6 to 275 s each on 4 vCPUs (AMD EPYC).", "search by a learned potential (OrbMol-v2) plus a model of solvation, 4 runs (2 to 8 atoms): 11 to 182 s each on 4 vCPUs (AMD EPYC).", "def2-TZVPD single points in PySCF, in four functionals in SMD water, and in ωB97M-V also in C-PCM and a vacuum, 10 runs (2 to 15 atoms): 11 to 326 s each on 4 vCPUs (AMD EPYC, Intel Xeon)."]}